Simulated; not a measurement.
{"formula": "Sr2FeScO5", "space_group": "Cmc2_1", "property": "magnetic ordering temperature, exchange couplings and magnons", "method": {"name": "r²SCAN linear response, with a classical Monte Carlo", "program": "The DFT code and UppASD 6.0.2"}, "notes": ["The spins are turned slightly, with all the electrons free to relax, and the energy is mapped on E = −Σ J e·e over pairs of unit vectors, so a positive J favours parallel spins.", "The magnons are from linear spin-wave theory without anisotropy.", "The response leaves out the U with which the crystal was relaxed.", "The Curie–Weiss temperature is much rougher than an ordering temperature, and can have the wrong sign where couplings compete.", "A coupling's neighbours are the number of such pairs that an atom of its first site has, on average.", "With the same couplings, quantum spins S would have mean-field and Curie–Weiss temperatures (S + 1)/S times as large as these classical ones.", "An element's sites are numbered as they come in the structure.", "The remaining notes are on the crystal's structure and ground state.", "In our tests on oxides, the gap in r²SCAN with a U missed measured ones by 0.5 eV on average, and was about as often too wide as too narrow.", "r²SCAN+U can choose the wrong magnetic order, or give one to a crystal that really has none."], "caution": "Some of these results are doubtful; see the notes after them.", "structure": {"cell": {"a": 3.279, "b": 13.932, "c": 10.551}, "sites": [["Sr", "4a", 0, 0.1182, 0], ["Sr", "4a", 0, 0.135, 0.4235], ["Fe", "4a", 0, 0.4924, 0.2361], ["Sc", "4a", 0, 0.2176, 0.7027], ["O", "4a", 0, 0.0567, 0.6726], ["O", "4a", 0, 0.2853, 0.0714], ["O", "4a", 0, 0.2986, 0.3311], ["O", "4a", 0, 0.3712, 0.7008], ["O", "4a", 0, 0.4991, 0.9124]], "relaxed_in": "r²SCAN+U (U = 2.5 eV on Fe)", "starting_structure": "a calculated one from the Alexandria database"}, "values": {"neel_temperature_K": null, "mean_field_temperature_K": 496, "curie_weiss_temperature_K": -503, "model_keeps_the_order": true, "magnon_bandwidth_meV": 54, "fastest_magnon_speed_km_per_s": 27, "slowest_magnon_speed_km_per_s": 0.36, "mean_spins_with_what_they_induce_μB": {"Fe": 4.87}, "chief_couplings": [{"pair": "Fe–Fe", "distance_Å": 3.28, "neighbours": 2, "spins": "opposed", "J_meV": -63.1}, {"pair": "Fe–Fe", "distance_Å": 5.28, "neighbours": 2, "spins": "parallel", "J_meV": -1.1}, {"pair": "Fe–Fe", "distance_Å": 6.22, "neighbours": 4, "spins": "opposed", "J_meV": -0.6}, {"pair": "Fe–Fe", "distance_Å": 7.16, "neighbours": 4, "spins": "half opposed", "J_meV": -0.18}]}, "ground_state": {"method": "r²SCAN+U", "program": "dft", "energy_above_hull_meV_per_atom": 49, "magnetic_order": "antiferromagnetic"}, "notes_on_the_results": {"notes": ["In this calculation it is an insulator. The moments on O4 (0.21 μB) and O5 (0.27 μB) count as induced, and not as spins. Induced moments are by Hirshfeld's partitioning.", "All of one atom's couplings add up to: Fe +128 meV. In such a sum each counts as positive where it favours this order. The model fades them out between 7 and 14 Å, and each sum is of the faded ones, though the chief couplings are given whole. In the model, parallel spins lie 129 meV per spin above this order, with the structure held.", "This order isn't quite stable in the model, but cooling it in UppASD finds nothing that is lower by a thousandth of its energy.", "In a classical Monte Carlo (UppASD) it orders at 38 K, against 496 K in mean field. Its couplings of over a twentieth of the strongest join the spins only into chains. The Monte Carlo's figure then rests on what little holds the order together, and on the shape of the sample that was simulated, so it isn't given as a value. Whether and where the real crystal orders would also depend on quantum fluctuations and on the anisotropy, which is left out.", "The response is on a k-mesh of 48 points, with a smearing of 0.05 eV.", "For Cr, Mn, Fe and Ni, r²SCAN's couplings are usually too strong (judging by Alaei et al., arXiv:2504.15764). Classical spins order too low, which partly hides that in the temperature.", "The remaining notes are on the crystal's structure and ground state.", "The crystal's relaxation moved far from the starting structure."]}, "run_times": {"this_property": ["r²SCAN single point (36 atoms, 32 k-points, spin-polarised, light settings): 14 s on 16 vCPUs (AMD EPYC).", "r²SCAN single point with exchange couplings (36 atoms, 48 k-points, spin-polarised): 3.0 min on 16 vCPUs (Intel Xeon).", "UppASD, classical Heisenberg Monte Carlo temperature scan with the model's ground state and spin waves (4 spins and 180 couplings per cell, supercells of some thousands of spins): 2.1 min on 2 vCPUs (AMD EPYC).", "Together these used 56 vCPU-minutes."]}}